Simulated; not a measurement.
{"formula": "La3Y7", "space_group": "C2/m", "property": "magnetic moments under pressure", "method": {"name": "r²SCAN, from cells of slightly less and more volume with the shape and atoms relaxed, at 0 K", "program": "dft", "known_error": "In our tests of r²SCAN on three strongly magnetic metals, the net moment's fall with pressure was within 12% of the measured one in two of them, but three times too small in YFe₂, and in 29 crystals whose d ln m/d ln V was 1 or more, another meta-GGA found no magnetic order in half, and typically differed by a factor of two in the rest."}, "caution": "The crystal's structure or ground state is in some doubt; see the notes after the results.", "structure": {"cell": {"a": 17.173, "b": 5.776, "c": 7.126, "beta": 101.89}, "sites": [["La", "2a", 0, 0, 0], ["La", "4i", 0.216, 0, 0.8498], ["Y", "2c", 0, 0, 0.5], ["Y", "4i", 0.2076, 0, 0.3591], ["Y", "4i", 0.3961, 0, 0.2069], ["Y", "4i", 0.407, 0, 0.697]], "relaxed_in": "r²SCAN", "starting_structure": "a calculated one from the Alexandria database"}, "values": {"log_moment_slope_with_log_volume": 6.86, "hydrostatic_bulk_modulus_GPa": 32.1}, "ground_state": {"method": "r²SCAN", "program": "dft", "energy_above_hull_meV_per_atom": 59, "magnetic_order": "antiferromagnetic"}, "notes_on_the_results": {"notes": ["With 2% less and more volume (steps of 0.02 in ln V), and the shape and atoms relaxed, in the same magnetic order, the pressure changes by +0.67 and −0.62 GPa, which is a bulk modulus of 32.1 GPa. Each 1% of volume changes a by 0.31%, b by 0.31% and c by 0.39%, and the angles too.", "The integral of the spin density's size, which is 0.28 μB per atom, changes by −13.10% when squeezed and by +14.35% when stretched, so d ln m/d ln V is 6.86.", "The remaining notes are on the crystal's structure and ground state.", "DFT often gives a metal weak moments that the real one lacks, so this one's may not be real."]}, "run_times": {"this_property": ["r²SCAN relaxation in a fixed cell, 7 runs (10 atoms, 288 k-points, spin-polarised): from 2.4 min (1 step) to 11 min (4 steps) on 16 vCPUs, summing to 36 min."]}}